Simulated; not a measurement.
{"material": "amorphous In₁₉Sb₈Te₇₃", "family": "selector and phase-change alloys", "design": {"base": "Te", "second": "Sb", "second_percent": 8, "third": "In", "third_percent": 19, "fourth": null, "fourth_percent": 0}, "nominal_atomic_percent": {"In": 19.0, "Sb": 8.0, "Te": 73.0}, "method": "One cell of this glass, which learned potentials quenched from the melt and DFT then relaxed. One cell's values scatter about the glass's. The melts were cooled under a load, which was chosen to bring six trial glasses near their measured densities. So fast a quench leaves more disorder than a real glass has, and the composition may really crystallise or unmix. VASP then calculated the cells in r²SCAN+rVV10 at one k-point, without spin. A cell counts as relaxed if no force is over 0.15 eV/Å. A learned potential proposes how the ions follow a strain or a field, and directions in which it slides are pinned. That can leave one cell's modulus a fifth too high. The moduli are Voigt's averages, an upper bound. Neighbours are counted within 0.4 Å of the sum of their covalent radii but not across four-membered rings, and their means are over the atoms. The mean bond length averages each kind of bond's median. The formation energy is from the elements' crystals and molecules, whose runs had their own cutoff and k-meshes, with no correction. The electrons' responses are plain r²SCAN's. The spectrum is of independent electrons on a finer mesh, with the empty bands raised by HSE06's shift. Tauc's line is fitted where α is 100,000 to 400,000 per cm. The index is at 1550 nm, from that spectrum alone. The index leaves out the defects' absorption, below the Tauc gap or under 0.25 eV in r²SCAN. A nearly gapless cell's index can be a fifth from the others'.", "check_against_measurements": {"summary": "Against measurements on chalcogenide films and glasses, this method's mean error, and its root-mean-square error in a change, were: density 3% low and 4% (32 cases, and 1 with no value); Young's modulus 14% low and 20% (32 cases); index 7% high and 11% (18 cases); dielectric constant κ 4% high and 24% (8 cases, and 2 with no value); Tauc gap 22% low and 29% (27 cases). Over amorphous materials of all sorts, they were 1% high and 2% for 50 bond lengths, and 1% high and 13% for 53 coordination numbers. Between like materials the Tauc gap did no better than predicting no change. There were too few cases to judge dielectric constant κ. No formation energy or thermal conductivity was compared.", "properties": {"density": {"bar": "met", "least_change_taken_as_resolved": "10%"}, "Young's modulus": {"bar": "missed, with an error in a change of 20%, against a bar of 13% and 44% for predicting no change", "least_change_taken_as_resolved": "22%"}, "refractive index": {"bar": "missed, with an error in a change of 11%, against a bar of 3.5% and 22% for predicting no change", "least_change_taken_as_resolved": "13%"}, "mean bond length": {"bar": "missed, with an error in a change of 2.7% among films, against a bar of 2% and 22% for predicting no change", "least_change_taken_as_resolved": "4%"}, "mean coordination number": {"bar": "missed, with an error in a change of 13% (15% among films), against a bar of 10% and 69% for predicting no change", "least_change_taken_as_resolved": "17%"}}, "failed": {"Tauc gap, between like materials": "an error in a change of 29%, against a bar of 9% and 24% for predicting no change"}}, "atoms_in_the_cell": {"In": 20, "Sb": 8, "Te": 75}, "density_g_per_cm3": 5.686, "youngs_modulus_gpa": 19.513, "mean_coordination": 2.874, "mean_bond_length_angstrom": 2.867, "formation_energy_ev_per_atom": -0.117, "refractive_index": 4.264, "tauc_gap_ev": 0.888, "bulk_modulus_gpa": 18.881, "shear_modulus_gpa": 7.348, "hse06_gap_between_levels_at_gamma_ev": 0.705, "failures": ["It gave no response to a field. The electrons didn't reach self-consistency."], "structure_from_the_learned_potential": {"cubic_cell_side_angstrom": 15.347, "positions_angstrom": {"In": [[6.789, 6.059, 7.221], [8.531, 2.015, 0.136], [7.973, 11.117, 15.343], [14.062, 4.14, 6.267], [11.64, 11.701, 8.392], [3.53, 13.635, 4.603], [4.06, 1.36, 10.526], [9.177, 8.441, 2.838], [11.565, 2.216, 3.352], [6.083, 5.321, 1.052], [7.152, 1.687, 7.792], [1.36, 7.411, 9.553], [8.288, 4.768, 4.213], [4.057, 4.532, 12.422], [10.392, 3.467, 11.959], [13.356, 7.935, 4.237], [1.953, 12.359, 12.618], [5.468, 9.255, 11.642], [0.806, 6.629, 0.932], [10.957, 12.467, 12.789]], "Sb": [[12.271, 0.338, 0.328], [5.475, 14.055, 0.717], [5.209, 13.014, 8.526], [1.167, 10.077, 3.597], [12.509, 10.212, 0.442], [13.61, 5.911, 11.454], [6.752, 11.646, 3.915], [15.126, 1.151, 3.256]], "Te": [[2.777, 2.211, 0.87], [11.039, 6.099, 12.463], [2.566, 12.342, 9.579], [14.195, 8.82, 9.423], [1.177, 10.235, 6.446], [4.038, 1.893, 13.224], [12.902, 1.524, 6.736], [14.23, 8.772, 13.56], [5.389, 11.238, 1.098], [3.042, 5.091, 0.284], [9.149, 14.672, 0.898], [13.744, 10.697, 3.586], [7.337, 4.08, 9.301], [13.348, 6.783, 6.792], [1.461, 11.492, 15.331], [10.852, 12.182, 5.731], [2.439, 2.303, 3.597], [5.563, 4.772, 5.015], [14.926, 13.31, 5.802], [1.04, 13.582, 3.319], [4.981, 7.834, 8.407], [3.652, 14.999, 7.063], [14.99, 1.239, 0.377], [1.32, 4.443, 9.328], [1.572, 8.828, 14.453], [2.697, 14.493, 0.574], [9.843, 12.922, 10.223], [8.044, 9.793, 8.51], [13.849, 3.864, 3.439], [8.423, 13.495, 13.826], [6.674, 8.47, 4.184], [13.449, 3.898, 9.456], [8.34, 8.794, 13.922], [0.2, 0.679, 6.429], [6.476, 5.643, 13.492], [10.726, 9.166, 9.111], [14.355, 10.792, 11.497], [14.779, 3.766, 13.036], [5.1, 2.119, 5.986], [10.71, 3.446, 9.156], [10.48, 0.328, 9.779], [9.994, 11.033, 1.986], [1.807, 6.205, 12.252], [13.142, 12.949, 14.403], [8.878, 1.964, 4.166], [8.879, 5.883, 1.694], [13.755, 5.591, 15.312], [12.363, 14.879, 3.106], [5.27, 8.19, 14.2], [5.979, 14.545, 3.55], [2.395, 7.725, 6.879], [14.097, 12.856, 8.997], [9.559, 0.829, 6.713], [1.669, 0.075, 9.749], [1.5, 3.804, 6.605], [12.227, 7.394, 1.671], [7.889, 2.623, 12.819], [13.256, 15.123, 10.707], [0.576, 14.925, 12.268], [4.39, 11.074, 5.332], [0.852, 7.186, 3.654], [4.777, 7.419, 2.439], [6.384, 11.883, 11.358], [12.629, 1.882, 12.824], [4.634, 13.388, 12.943], [4.39, 4.056, 9.521], [9.567, 6.155, 6.391], [11.013, 9.637, 13.307], [10.296, 8.721, 5.417], [2.777, 9.752, 10.86], [11.068, 3.098, 0.662], [7.308, 7.611, 10.356], [6.429, 15.253, 9.917], [6.285, 2.607, 1.677], [8.214, 12.196, 6.584]]}}, "structure_relaxed_by_dft": {"cubic_cell_side_angstrom": 15.536, "positions_angstrom": {"In": [[6.904, 6.022, 7.303], [8.672, 2.22, 0.129], [8.199, 11.281, 15.412], [14.264, 4.223, 6.491], [11.564, 11.838, 8.567], [3.628, 13.694, 4.716], [3.999, 1.571, 10.779], [9.889, 8.576, 2.837], [11.798, 2.065, 3.882], [6.519, 5.522, 1.13], [7.03, 1.653, 7.905], [1.239, 7.805, 9.047], [8.457, 4.733, 4.3], [3.917, 4.4, 13.799], [10.626, 3.64, 12.222], [13.927, 7.975, 4.227], [2.019, 12.72, 12.789], [5.354, 9.341, 11.891], [0.925, 6.637, 0.717], [11.105, 12.946, 12.681]], "Sb": [[12.459, 0.501, 0.383], [5.634, 14.15, 0.854], [5.03, 13.214, 8.628], [1.16, 10.429, 3.478], [12.625, 10.529, 0.081], [13.876, 6.021, 11.31], [7.014, 11.762, 3.978], [15.317, 1.175, 3.31]], "Te": [[2.733, 1.748, 1.045], [11.355, 6.318, 12.437], [2.379, 12.477, 9.81], [14.22, 9.029, 9.299], [1.452, 10.43, 6.341], [4.211, 1.659, 13.549], [12.818, 1.5, 6.74], [14.429, 8.58, 13.495], [5.69, 11.318, 1.164], [3.118, 4.897, 0.961], [9.433, 15.014, 0.664], [13.911, 10.818, 3.786], [7.259, 4.051, 9.424], [13.424, 6.905, 6.741], [1.461, 11.345, 15.248], [10.754, 12.104, 5.812], [2.539, 1.999, 3.777], [5.669, 4.804, 5.033], [14.933, 13.392, 5.794], [1.061, 13.685, 3.461], [5.005, 7.789, 8.37], [3.504, 15.156, 7.124], [15.36, 1.378, 0.371], [1.342, 4.986, 9.533], [1.638, 8.703, 14.244], [2.817, 14.33, 0.744], [9.655, 13.135, 10.228], [7.993, 9.88, 8.744], [14.046, 3.818, 3.599], [8.543, 13.74, 13.912], [7.21, 8.68, 4.017], [13.626, 3.726, 9.565], [8.668, 9.031, 13.886], [15.432, 0.592, 6.44], [6.42, 5.837, 13.761], [10.657, 9.307, 9.405], [14.378, 10.714, 11.6], [15.165, 4.097, 13.176], [5.111, 2.17, 5.96], [10.926, 3.39, 9.39], [10.441, 0.369, 9.941], [10.327, 11.289, 1.773], [1.89, 5.968, 12.62], [13.252, 13.124, 14.479], [8.991, 1.891, 4.256], [9.262, 5.87, 1.823], [13.985, 5.652, 15.438], [12.709, 15.028, 3.08], [5.105, 8.304, 14.473], [6.036, 14.733, 3.632], [2.552, 7.829, 6.549], [13.968, 13.106, 9.115], [9.497, 0.812, 6.88], [1.644, 0.077, 10.002], [1.486, 4.03, 6.903], [12.563, 7.571, 1.818], [8.06, 2.903, 13.029], [13.108, 15.307, 10.902], [0.446, 15.107, 12.457], [4.574, 11.112, 5.245], [1.095, 7.428, 3.424], [5.12, 7.566, 2.474], [6.286, 11.967, 11.461], [12.776, 2.039, 13.09], [4.732, 13.515, 13.175], [4.443, 4.192, 9.775], [9.64, 6.187, 6.461], [11.145, 10.01, 13.091], [10.316, 9.042, 5.663], [2.696, 9.725, 10.751], [11.242, 3.067, 1.019], [7.153, 7.698, 10.471], [6.242, 15.422, 10.043], [6.352, 2.753, 1.612], [8.156, 12.42, 6.759]]}}, "run_times": ["melt and quench on a learned NEP in LAMMPS, and an anneal on PET-MAD-S 1.6, 6 runs (97 to 103 atoms): 1,127 to 1,364 s each on 4 vCPUs (AMD EPYC).", "r²SCAN+rVV10 relaxation in VASP, 6 runs (97 to 103 atoms): 718 to 2,279 s each on 16 vCPUs (AMD EPYC, Intel Xeon).", "r²SCAN response to a field in VASP (97 atoms): 11,735 s on 16 vCPUs (AMD EPYC).", "r²SCAN+rVV10 force constants in VASP (97 atoms): 595 s on 16 vCPUs (Intel Xeon).", "r²SCAN+rVV10 elastic constants in VASP, 6 runs (97 to 103 atoms): 1,002 to 1,701 s each on 16 vCPUs (AMD EPYC, Intel Xeon).", "HSE06 levels in VASP, 4 runs (97 to 103 atoms): 258 to 451 s each on 16 vCPUs (AMD EPYC, Intel Xeon).", "r²SCAN optical spectrum in VASP, 4 runs (97 to 103 atoms): 439 to 1,146 s each on 16 vCPUs (Intel Xeon).", "r²SCAN response to a field in VASP, with no result, 3 runs: 107 to 10,652 s each on 16 vCPUs (AMD EPYC)."]}